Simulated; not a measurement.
{"formula": "BaCu2V2O8", "space_group": "I-42d", "property": "band gap", "method": {"name": "HSE06, without phonons or spin–orbit coupling", "program": "dft", "known_error": "In our tests on nine magnetic oxides of copper, HSE06's gap was always wider than the measured one, by 1.4 eV on average."}, "notes": ["HSE06's band edges were sought on its k-mesh, at points where the ground state's bands lie at or near their edges, and where its own levels pointed to a narrower gap. So a place that symmetry doesn't fix is usually taken from those bands, and is only rough.", "Excitations within a partly filled d shell can absorb light far below this gap.", "Coordinates of k are in the reciprocal axes of the conventional cell.", "The remaining notes are on the crystal's structure and ground state.", "r²SCAN can choose the wrong magnetic order, or give one to a crystal that really has none."], "structure": {"cell": {"a": 12.83, "c": 8.095}, "sites": [["Ba", "4a", 0, 0, 0], ["Ba", "4b", 0, 0, 0.5], ["Cu", "16e", 0.1575, 0.176, 0.2568], ["V", "8d", 0.4481, 0.25, 0.125], ["V", "8d", 0.9016, 0.25, 0.125], ["O", "16e", 0.021, 0.663, 0.0321], ["O", "16e", 0.0244, 0.6594, 0.5245], ["O", "16e", 0.1285, 0.1832, 0.4887], ["O", "16e", 0.1728, 0.6768, 0.269]], "relaxed_in": "r²SCAN", "starting_structure": "a measured one from the Crystallography Open Database"}, "values": {"band_gap_eV": 3.61, "gap_type": "indirect, but nearly direct", "valence_top_at": "near k = (0.37, 0.08, 0.33)", "conduction_bottom_at": "near k = (0.75, 0.08, 0.11)", "least_direct_gap_eV": 3.62, "least_direct_gap_at": "zone-boundary point k = (0.5, 0.5, 0)", "sizes_of_the_largest_moments_within_atomic_spheres_μB": {"Cu": 0.75}}, "ground_state": {"method": "r²SCAN", "program": "dft", "energy_above_hull_meV_per_atom": 1, "band_gap_eV": 1.32, "magnetic_order": "antiferromagnetic"}, "notes_on_the_results": {"notes": ["At their nearest, the two edges' k-points lie 0.25 Å⁻¹ apart."]}, "run_times": {"this_property": ["HSE06 single point with band energies (52 atoms, 2×2×2 k-mesh, bands at 3 k-points, spin-polarised): 2.8 min on 32 vCPUs (AMD EPYC)."]}}